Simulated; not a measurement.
{"formula": "TiPdAl2", "space_group": "P4/mmm", "property": "relaxed structure and formation energy", "method": {"name": "r²SCAN", "program": "dft", "known_error": "On alloys and other crystals with few anions or none in our tests, it missed measured formation enthalpies by 0.05 eV per atom and volumes by 1.5% on average. Its competing phases and elements may have used any of our builds. Put on one zero, their energies agreed within 0.13 meV per atom in nine of ten, but about one magnetic run in fifty ended in another state."}, "notes": ["A learned potential took the relaxation's first steps, and DFT finished it. No distortion of lower symmetry was looked for, except any that an order of spins or orbitals brings, so the crystal may be unstable against one.", "The hull is built from a list of measured and predicted phases of these elements, in the same method. Most of those were relaxed by a learned potential and then loosely by DFT, which in a few left the potential's cell as it was.", "In our tests the cohesive energies of 22 transition metals missed by 0.4 eV per atom on average, and a compound carries its elements' errors in proportion.", "The states at the Fermi level are averaged over about 0.1 eV.", "The formation energy is relative to ω-Ti (lower in r²SCAN than its usual form), fcc Pd (ferromagnetic in r²SCAN, unlike the real metal; the moments lower that metal by about 10 meV per Pd atom) and fcc Al."], "caution": "Some of these results are doubtful; see the notes after them.", "structure": {"cell": {"a": 4.007, "c": 3.774}, "sites": [["Ti", "1a", 0, 0, 0], ["Pd", "1c", 0.5, 0.5, 0], ["Al", "2e", 0, 0.5, 0.5]], "relaxed_in": "r²SCAN", "before_relaxation": {"source": "a calculated one from the Alexandria database", "space_group": "P4/mmm", "cell": {"a": 4.03, "c": 3.786}, "sites": [["Ti", "1a", 0, 0, 0], ["Pd", "1c", 0.5, 0.5, 0], ["Al", "2e", 0, 0.5, 0.5]]}}, "values": {"formation_energy_eV_per_atom": -0.638, "energy_above_hull_meV_per_atom": 62, "cohesive_energy_eV_per_atom": 4.63, "band_gap_eV": 0.0, "states_at_fermi_level_per_eV_per_atom": 0.5, "unenhanced_sommerfeld_coefficient_mJ_per_K2_per_mol_of_atoms": 1.18, "density_g_per_cm3": 5.71, "volume_Å3_per_atom": 15.15, "magnetic_order": "antiferromagnetic", "kind_of_order_is_decided_in_this_method": false, "net_moment_μB_per_formula_unit": 0.0, "dimensions_of_bonding": 3, "is_polar": false, "nearest_neighbours_Å": {"Pd–Al": 2.75, "Ti–Al": 2.75}, "neighbours": {"Ti": "8 Al at 2.75 Å and 4 Pd at 2.83 Å [cuboctahedron]", "Pd": "8 Al at 2.75 Å and 4 Ti at 2.83 Å [cuboctahedron]", "Al": "4 Ti at 2.75 Å, 4 Pd at 2.75 Å and 4 Al at 2.83 Å [cuboctahedron]"}, "shortest_distances_of_other_pairs_Å": {"Ti–Ti": 3.77, "Pd–Pd": 3.77}, "lowest_mixture_of_other_formulas": [{"formula": "Ti2PdAl3", "space_group": "P6_3/mmc", "share_of_atoms": 0.75, "formation_energy_eV_per_atom": -0.625, "structure_is_by_analogy": true}, {"formula": "PdAl", "space_group": "P2_13", "share_of_atoms": 0.25, "formation_energy_eV_per_atom": -0.926, "structure_is_from": "the Materials Project"}], "energy_above_that_mixture_meV_per_atom": 62}, "notes_on_the_results": {"notes": ["Another structure of this formula, one from Alexandria in space group P4/mmm too but with its atoms arranged differently, lies 51 meV per atom below the crystal. That structure has a formation energy of −0.689 eV per atom and 15.1 Å³ per atom, and is listed with 4 atoms in its primitive cell. On its own mesh of k-points, that structure's gap is zero in r²SCAN.", "The magnetic order is undecided, since the lowest states are too close to rank with confidence. Only some starts reach its moments, and DFT often gives such a metal moments that the real one lacks, so this one's may not be real."]}, "run_times": {"relaxation_and_ground_state": ["The learned potential PET-MAD, first guess at the structure, which DFT may not use (4 atoms): 16 s on 4 vCPUs (AMD EPYC).", "r²SCAN single point, 14 runs: from 3 s (4 atoms, 576 k-points, light settings) to 15 s (8 atoms, 294 k-points, spin-polarised, light settings) on 4 vCPUs, summing to 1.9 min.", "r²SCAN single point (8 atoms, 1,728 k-points, spin-polarised): 25 s on 16 vCPUs (Intel Xeon).", "r²SCAN relaxation, 2 runs (4 atoms, 5 steps): 6 s (588 k-points) and 14 s (600 k-points) on 4 vCPUs (Intel Xeon).", "r²SCAN relaxation, 3 runs: from 12 s (4 atoms, 3,456 k-points, 5 steps) to 19 s (8 atoms, 1,728 k-points, spin-polarised, 4 steps) on 16 vCPUs (Intel Xeon), summing to 49 s.", "r²SCAN single point with band energies (8 atoms, 1,728 k-points, bands at 160 k-points, spin-polarised): 14 s on 16 vCPUs (Intel Xeon).", "Together these used 33 vCPU-minutes."]}}